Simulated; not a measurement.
{"formula": "C12H16Cl3N8Ru", "space_group": "C2/c", "property": "orbital make-up of the electronic states", "method": {"name": "r²SCAN+rVV10, with Löwdin's projections of the states", "program": "our DFT code", "known_error": "In our tests on 61 crystals, our DFT code and VASP agreed within 0.05 eV on a centre and 1 point on a share nine times in ten, but another choice of orbitals often changes a share by 10 to 60% of itself, and typically moves a centre by 0.1 eV, or by 0.3 for an early metal's d and 0.7 for a metal's p."}, "notes": ["Our DFT code projects the states on free atoms' orbitals, made orthogonal by Löwdin's method, and our own script averages over energy, so counts and shares are approximate.", "A shell's centre is the mean energy of the middle 80% of its filled states, over all its element's atoms, and its marks are the means around their 10% and 90% points. Its count includes its share of the bonds, so a formally empty shell has one too.", "Energies are from the valence-band top, and states are counted down to −12 eV. A shell may have gaps between its marks, so its centre is a mean and needn't be a level. Weight in a distant band can pull a mark far out, and the centre too.", "The shares of the highest filled and the lowest empty state are means over any states that are degenerate with them. Those within 0.3 eV can differ, since a flatter band nearby can outweigh that state.", "The rest of the states lies in shells that aren't named, such as most elements' outer s, or in no orbital, as between the atoms. Most metals' empty p shells aren't projected on, so their neighbours' counts and shares take in part of that weight.", "The remaining notes are on the crystal's structure and ground state.", "Without a U, the gap in r²SCAN+rVV10 of a compound with moments on an open d shell can be several times too narrow.", "r²SCAN+rVV10 can choose the wrong magnetic order, or give one to a crystal that really has none."], "caution": "Some of these results are doubtful; see the notes after them.", "structure": {"cell": {"a": 9.544, "b": 18.481, "c": 9.643, "beta": 89.65}, "sites": [["Ru", "4e", 0, 0.1339, 0.25], ["C", "8f", 0.0846, 0.1705, 0.5517], ["C", "8f", 0.0959, 0.3472, 0.931], ["C", "8f", 0.1792, 0.1509, 0.6505], ["C", "8f", 0.1953, 0.3289, 0.8352], ["C", "8f", 0.2102, 0.0925, 0.0257], ["C", "8f", 0.224, 0.0914, 0.4578], ["N", "8f", 0.1136, 0.1327, 0.4317], ["N", "8f", 0.1576, 0.3964, 0.0174], ["N", "8f", 0.184, 0.1331, 0.1365], ["N", "8f", 0.2336, 0.3984, 0.411], ["H", "8f", -0.011, 0.3304, 0.9461], ["H", "8f", -0.0019, 0.2078, 0.5565], ["H", "8f", 0.1088, 0.4232, 0.0975], ["H", "8f", 0.1371, 0.0562, 0.9766], ["H", "8f", 0.1551, 0.4264, 0.3627], ["H", "8f", 0.1922, 0.167, 0.7569], ["H", "8f", 0.1911, 0.292, 0.7489], ["H", "8f", 0.2248, 0.4441, 0.6155], ["Cl", "4e", 0, 0.0071, 0.25], ["Cl", "4e", 0, 0.2605, 0.25], ["Cl", "4e", 0, 0.4881, 0.25]], "relaxed_in": "r²SCAN+rVV10", "starting_structure": "a measured one from the Crystallography Open Database"}, "values": {"filled_shells": {"Ru 4d": {"electrons_per_atom": 6.5, "centre_eV": -2.29, "lower_mark_eV": -6.1, "upper_mark_eV": -0.2}, "C 2p": {"electrons_per_atom": 2.7, "centre_eV": -6.09, "lower_mark_eV": -10.9, "upper_mark_eV": -1.5}, "N 2p": {"electrons_per_atom": 3.6, "centre_eV": -6.64, "lower_mark_eV": -11.4, "upper_mark_eV": -3.0}, "H 1s": {"electrons_per_atom": 0.6, "centre_eV": -8.11, "lower_mark_eV": -11.5, "upper_mark_eV": -6.1}, "Cl 3p": {"electrons_per_atom": 5.6, "centre_eV": -2.71, "lower_mark_eV": -4.3, "upper_mark_eV": -1.8}}, "shares_within_0.3_eV_of_the_valence_band_top_percent": {"Ru 4d": 68, "Cl 3p": 22, "C 2p": 6, "N 2p": 2, "the rest": 1}, "shares_within_0.3_eV_of_the_conduction_band_bottom_percent": {"Ru 4d": 74, "Cl 3p": 16, "C 2p": 7, "N 2p": 2, "the rest": 2}, "shares_of_the_highest_filled_state_percent": {"Ru 4d": 67, "Cl 3p": 22, "C 2p": 7, "N 2p": 2, "the rest": 1}, "shares_of_the_lowest_empty_state_percent": {"Ru 4d": 74, "Cl 3p": 16, "C 2p": 7, "N 2p": 2, "the rest": 2}}, "ground_state": {"method": "r²SCAN+rVV10", "program": "our DFT code", "energy_above_hull_meV_per_atom": 185, "magnetic_order": "antiferromagnetic", "kind_of_order_is_decided_in_this_method": false}, "notes_on_the_results": {"notes": ["What a shell has below the lowest energy that is counted, as in the 2s bands of N, O and F, is left out, so its count can be short. That limit may run through a band here, so the marks and centres of C 2p, N 2p and H 1s may depend on it.", "The remaining notes are on the crystal's structure and ground state.", "The magnetic order is undecided, since the lowest states are too close to rank with confidence.", "The gap depends on the order: in r²SCAN+rVV10 and on the same k-points, another state, with a net moment of 1.0 μB per formula unit, has a gap that is 0.11 eV narrower.", "The ground state leaves out spin–orbit coupling, which is strong on Ru, and can change or remove the moments, and with them the order and any gap."]}, "run_times": {"this_property": ["Our DFT code, r²SCAN+rVV10 single point with density of states (80 atoms, 48 k-points, 294-point k-mesh for the density of states, spin-polarised): 11 min on 16 vCPUs (AMD EPYC)."]}}